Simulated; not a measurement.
{"formula": "Sb8Se3S9", "space_group": "P-1", "property": "band gap under pressure", "method": {"name": "r²SCAN+rVV10, from cells of slightly less and more volume with the shape and atoms relaxed, at 0 K", "program": "dft", "known_error": "In our tests of r²SCAN on nine mostly stiff crystals without moments, the gap's dE/d ln V was on average 1.0 eV from the measured one and its dE/dP 7 meV per GPa, though a soft crystal's error per GPa can be many times that."}, "notes": ["Its molecules, chains or layers are only weakly bound to one another, so the modulus, and any slope per GPa, is rough.", "The slopes leave out spin–orbit coupling, which can change them.", "The remaining notes are on the crystal's structure and ground state.", "The gap in r²SCAN+rVV10 is typically 20 to 30% too narrow, by our tests."], "caution": "Some of these results are doubtful; see the notes after them.", "structure": {"cell": {"a": 7.746, "b": 11.295, "c": 12.222, "alpha": 90.31, "beta": 108.35, "gamma": 90}, "sites": [["Sb", "2i", 0.0511, 0.4671, 0.3536], ["Sb", "2i", 0.113, 0.3342, 0.9701], ["Sb", "2i", 0.1396, 0.8228, 0.5312], ["Sb", "2i", 0.2049, 0.96, 0.1508], ["Sb", "2i", 0.3083, 0.0334, 0.8532], ["Sb", "2i", 0.3606, 0.168, 0.473], ["Sb", "2i", 0.3928, 0.6721, 0.0293], ["Sb", "2i", 0.4448, 0.5336, 0.6462], ["Se", "2i", 0.0186, 0.1958, 0.7832], ["Se", "2i", 0.0961, 0.8691, 0.944], ["Se", "2i", 0.2711, 0.3048, 0.2863], ["S", "2i", 0.0633, 0.0613, 0.3783], ["S", "2i", 0.1461, 0.3757, 0.5458], ["S", "2i", 0.187, 0.5591, 0.1204], ["S", "2i", 0.2284, 0.6893, 0.7044], ["S", "2i", 0.3143, 0.4431, 0.8739], ["S", "2i", 0.3492, 0.6203, 0.4515], ["S", "2i", 0.3983, 0.1231, 0.0468], ["S", "2i", 0.4345, 0.9414, 0.6212], ["S", "2i", 0.4776, 0.8063, 0.2051]], "relaxed_in": "r²SCAN+rVV10", "starting_structure": "an ordered model of a disordered alloy, made by putting other elements into a structure from the Materials Project or the Crystallography Open Database and relaxing it with the learned potential PET-OMat"}, "values": {"gap_slope_with_pressure_meV_per_GPa": -23.2, "gap_slope_with_log_volume_eV": 0.6, "least_direct_gap_slope_with_log_volume_eV": null, "hydrostatic_bulk_modulus_GPa": 26.1}, "ground_state": {"method": "r²SCAN+rVV10", "program": "dft", "energy_above_hull_meV_per_atom": 4, "band_gap_eV": 1.31, "band_gap_with_spin_orbit_eV": 1.27, "magnetic_order": "none"}, "notes_on_the_results": {"notes": ["With 2% less and more volume (steps of 0.02 in ln V), and the shape and atoms relaxed, the pressure changes by +0.57 and −0.48 GPa, which is a bulk modulus of 26.1 GPa. Each 1% of volume changes a by 0.07%, b by 0.34% and c by 0.54%, and the angles too.", "The r²SCAN+rVV10 gap changes by −12 meV when squeezed and by +12 meV when stretched, so dE/d ln V is 0.60 eV and dE/dP is −23.2 meV per GPa.", "The least direct gap changes by −18 meV when squeezed and by +8 meV when stretched. Those make no single slope. The squeezed side alone gives a dE/d ln V of 0.92 eV and the stretched side 0.38, and neither counts as a result.", "A slope of under 1 eV in the volume is within the method's error, so even its sign is unsure."]}, "run_times": {"this_property": ["r²SCAN+rVV10 relaxation in a fixed cell, 9 runs (40 atoms, 45 k-points): from 56 s (3 steps) to 5.2 min (8 steps) on 16 vCPUs, summing to 26 min.", "r²SCAN+rVV10 single point with band energies, 3 runs (40 atoms, 12 k-points): from 26 s (bands at 30 k-points) to 33 s (bands at 36 k-points) on 16 vCPUs (AMD EPYC), summing to 87 s.", "Together these used 7.4 vCPU-hours."]}}